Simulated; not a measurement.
{"formula": "La3Fe", "space_group": "P-1", "property": "orbital make-up of the electronic states", "method": {"name": "r²SCAN, with Löwdin's projections of the states", "program": "our DFT code", "known_error": "In our tests on 61 crystals, our DFT code and VASP agreed within 0.05 eV on a centre and 1 point on a share nine times in ten, but another choice of orbitals often changes a share by 10 to 60% of itself, and typically moves a centre by 0.1 eV, or by 0.3 for an early metal's d and 0.7 for a metal's p."}, "notes": ["Our DFT code projects the states on free atoms' orbitals, made orthogonal by Löwdin's method, and our own script averages over energy, so counts and shares are approximate.", "A shell's centre is the mean energy of the middle 80% of its filled states, over all its element's atoms, and its marks are the means around their 10% and 90% points. Its count includes its share of the bonds, so a formally empty shell has one too.", "Energies are from the Fermi level, and states are counted down to −12 eV, or −17 for La 5d. A shell may have gaps between its marks, so its centre is a mean and needn't be a level. Weight in a distant band can pull a mark far out, and the centre too.", "Densities of states are of both spins, and are converged to about 5%, except beside narrow peaks and in dips. Those at the Fermi level are averaged over about 0.1 eV, so beside a steep edge they take in its tail.", "The rest of the states lies in shells that aren't named, such as most elements' outer s, or in no orbital, as between the atoms. Most metals' empty p shells aren't projected on, so their neighbours' counts and shares take in part of that weight.", "The d shell of La is wide enough to take in part of the neighbours' states, so its weight in the filled states and at the Fermi level can be too high.", "The f shell of La is empty in the free atom, so its count is mixed in from other states, and its weight in the filled states and at the Fermi level depends much on the projection.", "The remaining notes are on the crystal's structure and ground state.", "r²SCAN puts the magnetic metals Cr, Fe and Co too low in energy beside many of their compounds, so one that has been made can seem unstable, most of all where that element is among its competing phases."], "caution": "The crystal's structure or ground state is in some doubt; see the notes after the results.", "structure": {"cell": {"a": 3.918, "b": 6.751, "c": 9.774, "alpha": 89.93, "beta": 97.12, "gamma": 105.41}, "sites": [["La", "2i", 0.2732, 0.2012, 0.3995], ["La", "2i", 0.0642, 0.7122, 0.2488], ["La", "2i", 0.5793, 0.8019, 0.9397], ["Fe", "2i", 0.1935, 0.0352, 0.7204]], "relaxed_in": "r²SCAN", "starting_structure": "a calculated one from the Alexandria database"}, "values": {"filled_shells": {"La 5d": {"electrons_per_atom": 2.3, "centre_eV": -1.42, "lower_mark_eV": -2.4, "upper_mark_eV": -0.3}, "La 4f": {"electrons_per_atom": 0.2, "centre_eV": -1.42, "lower_mark_eV": -2.3, "upper_mark_eV": -0.3}, "Fe 3d": {"electrons_per_atom": 7.0, "centre_eV": -1.74, "lower_mark_eV": -2.4, "upper_mark_eV": -0.9}}, "states_at_the_fermi_level_per_eV_per_atom": 0.81, "mean_states_per_eV_per_atom_in_ranges_from_the_fermi_level": {"−1.5 to 0 eV": 1.15, "−0.3 to 0 eV": 0.92, "0 to 0.3 eV": 0.85, "0 to 1.5 eV": 1.27}, "shares_at_the_fermi_level_percent": {"La 5d": 65, "Fe 3d": 12, "La 4f": 6, "the rest": 16}, "states_at_the_fermi_level_per_eV_per_atom_of_its_element": {"La 5d": 0.71, "La 4f": 0.067, "Fe 3d": 0.4}}, "ground_state": {"method": "r²SCAN", "program": "our DFT code", "energy_above_hull_meV_per_atom": 185, "magnetic_order": "none"}, "notes_on_the_results": {"notes": ["Within 1.5 eV of the Fermi level the density of states, per eV and atom and averaged over about 0.1 eV, is highest (2.37) at the lower end of that range. Within 1.5 eV of the Fermi level it is lowest (0.72) at −1.15 eV.", "The remaining notes are on the crystal's structure and ground state.", "The crystal's relaxation moved far from the starting structure.", "Another structure of this formula, one built by analogy with a form of La₃Ni, in space group Pnma, lies 36 meV per atom below the crystal."]}, "run_times": {"this_property": ["Our DFT code, r²SCAN single point with density of states (8 atoms, 240 k-points, 1,260-point k-mesh for the density of states): 92 s on 16 vCPUs (AMD EPYC)."]}}